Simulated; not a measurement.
{"formula": "La2Pd4ZnSb3", "space_group": "P-4m2", "property": "plasma frequency and Fermi velocity", "method": {"name": "r²SCAN", "program": "The DFT code and BoltzTraP2 26.3.1", "known_error": "In our tests on 28 metals, its plasma frequencies missed the measured ones by 13% in the median and were mostly too high, most of all in the magnets Fe and FeSn, at 1.7 and 2.6 times the measured."}, "notes": ["BoltzTraP2 interpolated the bands from 234 irreducible k-points. The sums over the Fermi surface are at 300 K, without spin–orbit coupling. The plasma frequency is Drude's, unscreened. All electrons are taken to have one mean free path λ, which isn't calculated. Correlations that make electrons heavier are left out."], "values": {"plasma_frequency_eV": 3.86, "rms_fermi_velocity_1e5_m_per_s": 5.38, "resistivity_times_mean_free_path_1e-16_ohm_m2": 18.6, "lowest_plasma_frequency_eV": 3.01, "highest_plasma_frequency_eV": 4.22, "resistivity_times_mean_free_path_along_best_axis_1e-16_ohm_m2": 15.3, "resistivity_times_mean_free_path_along_worst_axis_1e-16_ohm_m2": 32.5}, "structure": {"cell": {"a": 4.535, "c": 10.639}, "sites": [["La", "2g", 0, 0.5, 0.2453], ["Pd", "1a", 0, 0, 0], ["Pd", "1b", 0.5, 0.5, 0], ["Pd", "2g", 0, 0.5, 0.6204], ["Zn", "1c", 0.5, 0.5, 0.5], ["Sb", "1d", 0, 0, 0.5], ["Sb", "2g", 0, 0.5, 0.8649]], "relaxed_in": "r²SCAN", "starting_structure": "a calculated one from the Alexandria database"}, "ground_state": {"method": "r²SCAN", "program": "dft", "energy_above_hull_meV_per_atom": 28, "magnetic_order": "none"}, "notes_on_the_results": {"notes": ["The plasma frequency is 4.22 eV in the ab plane and 3.01 along c, with a root mean square of 3.86. On their own k-mesh, these sums have 0.43 states per eV and atom at the Fermi level.", "The resistivity times λ is 15.3 × 10⁻¹⁶ Ω m² in the ab plane and 32.5 along c, with a harmonic mean of 18.6."]}, "run_times": {"this_property": ["r²SCAN single point with band energies (10 atoms, 196 k-points, bands at 42 k-points): 31 s on 4 vCPUs (AMD EPYC).", "r²SCAN single point with band energies, 4 runs (10 atoms, 196 k-points): from 18 s (bands at 105 k-points) to 39 s (bands at 320 k-points) on 16 vCPUs, summing to 1.9 min.", "BoltzTraP2, band interpolation and Boltzmann transport, 3 runs (10 atoms): from 4 s (5 bands, 42 irreducible k-points) to 6 s (6 bands, 105 irreducible k-points) on 4 vCPUs (AMD EPYC), summing to 14 s.", "Together these used 34 vCPU-minutes."]}}